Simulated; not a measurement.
{"formula": "EuZnGe", "space_group": "P6_3/mmc", "property": "plasma frequency and Fermi velocity", "method": {"name": "r²SCAN", "program": "The DFT code and BoltzTraP2 26.3.1", "known_error": "In our tests on 28 metals, its plasma frequencies missed the measured ones by 13% in the median and were mostly too high, most of all in the magnets Fe and FeSn, at 1.7 and 2.6 times the measured."}, "notes": ["BoltzTraP2 interpolated the bands from 135 irreducible k-points. The sums over the Fermi surface are at 300 K, without spin–orbit coupling. The plasma frequency is Drude's, unscreened. All electrons are taken to have one mean free path λ, which isn't calculated. Correlations that make electrons heavier are left out.", "These are the figures of the magnetic order that is given, and can change much with that order.", "The remaining notes are on the crystal's structure and ground state.", "r²SCAN puts Eu's filled 4f levels too high, which narrows the gap of a compound of divalent Eu or closes it, and its volume can be 5% too small.", "r²SCAN can choose the wrong magnetic order in a metal."], "structure": {"cell": {"a": 4.279, "c": 8.6}, "sites": [["Eu", "2a", 0, 0, 0], ["Zn", "2c", "1/3", "2/3", 0.25], ["Ge", "2d", "1/3", "2/3", 0.75]], "relaxed_in": "r²SCAN", "starting_structure": "a calculated one from the Materials Project"}, "values": {"plasma_frequency_eV": 2.16, "rms_fermi_velocity_1e5_m_per_s": 2.91, "resistivity_times_mean_free_path_1e-16_ohm_m2": 34.3, "lowest_plasma_frequency_eV": 1.7, "highest_plasma_frequency_eV": 2.36, "resistivity_times_mean_free_path_along_best_axis_1e-16_ohm_m2": 29.1, "resistivity_times_mean_free_path_along_worst_axis_1e-16_ohm_m2": 53.2, "spin_polarisation_of_current_percent": 66}, "ground_state": {"method": "r²SCAN", "program": "dft", "energy_above_hull_meV_per_atom": 0, "magnetic_order": "ferromagnetic"}, "notes_on_the_results": {"notes": ["The plasma frequency is 2.36 eV in the ab plane and 1.70 along c, with a root mean square of 2.16.", "The resistivity times λ is 29.1 × 10⁻¹⁶ Ω m² in the ab plane and 53.2 along c, with a harmonic mean of 34.3.", "The mean plasma frequency is 1.97 eV for the majority spin and 0.90 eV for the minority spin, which add in squares. In these sums the two spins have 0.46 and 0.02 states per eV and atom, with root-mean-square velocities of 2.70 and 6.51 × 10⁵ m/s. With one relaxation time, the current's spin polarisation is 66%, in favour of the majority spin."]}, "run_times": {"this_property": ["r²SCAN single point with band energies, 3 runs (6 atoms, 864 k-points, spin-polarised): from 9 s (bands at 135 k-points) to 15 s (bands at 320 k-points) on 16 vCPUs (AMD EPYC), summing to 35 s.", "BoltzTraP2, band interpolation and Boltzmann transport, 2 runs (6 atoms, 22 bands): 15 s (64 irreducible k-points) and 15 s (135 irreducible k-points) on 4 vCPUs (AMD EPYC).", "Together these used 11 vCPU-minutes."]}}